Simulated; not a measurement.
{"formula": "CuMg2TeO6", "space_group": "P1", "property": "magnetic ordering temperature, exchange couplings and magnons", "method": {"name": "r²SCAN+U (U = 3 eV on Cu) fit to collinear orders' energies, with a classical Monte Carlo", "program": "The DFT code and UppASD 6.0.2", "known_error": "Our tests had too few crystals with such spins to give its error."}, "notes": ["The couplings are from the energies of collinear orders, with the relaxed crystal held. 40 runs were made, in cells of up to 40 atoms. The k-meshes have 24 to 60 points.", "The magnons are from linear spin-wave theory without anisotropy.", "Without a U, this fit gave KCuF₃ five times its measured temperature, so with spins on Cu its temperatures may be far too high.", "The Curie–Weiss temperature is much rougher than an ordering temperature, and can have the wrong sign where couplings compete.", "A coupling's neighbours are the number of such pairs that an atom of its first site has, on average.", "With the same couplings, quantum spins S would have mean-field and Curie–Weiss temperatures (S + 1)/S times as large as these classical ones.", "With a U the couplings and magnons may still be too strong. Classical spins order too low, which can hide that in the temperature.", "The values leave out spin–orbit coupling.", "The remaining notes are on the crystal's structure and ground state.", "In our tests on ten oxides and oxychlorides of divalent Cu, the gap in r²SCAN with a U missed measured ones by 0.4 eV on average, and was from 1.0 too narrow to 0.4 too wide.", "r²SCAN+U can choose the wrong magnetic order, or give one to a crystal that really has none."], "structure": {"cell": {"a": 5.024, "b": 5.205, "c": 5.353, "alpha": 63.52, "beta": 89.66, "gamma": 61.92}, "sites": [["Cu", "1a", 0, 0, 0], ["Mg", "1a", 0.2122, 0.5708, 0.6228], ["Mg", "1a", 0.739, 0.542, 0.1507], ["Te", "1a", 0.5165, 0.9723, 0.5336], ["O", "1a", 0.1422, 0.076, 0.3121], ["O", "1a", 0.2946, 0.0961, 0.7992], ["O", "1a", 0.4428, 0.4132, 0.3409], ["O", "1a", 0.5922, 0.5289, 0.7908], ["O", "1a", 0.7911, 0.8066, 0.3151], ["O", "1a", 0.8995, 0.7975, 0.8101]], "relaxed_in": "r²SCAN+U (U = 3 eV on Cu)", "starting_structure": "a calculated one from the Alexandria database"}, "values": {"neel_temperature_K": 3.9, "mean_field_temperature_K": 5.1, "curie_weiss_temperature_K": 1.3, "model_keeps_the_order": true, "magnon_bandwidth_meV": 3.6, "fastest_magnon_speed_km_per_s": 1.0, "slowest_magnon_speed_km_per_s": 0.48, "mean_spins_with_what_they_induce_μB": {"Cu": 1.0}, "chief_couplings": [{"pair": "Cu–Cu", "distance_Å": 5.02, "neighbours": 2, "spins": "parallel", "J_meV": 0.23}, {"pair": "Cu–Cu", "distance_Å": 5.2, "neighbours": 2, "spins": "opposed", "J_meV": 0.03}, {"pair": "Cu–Cu", "distance_Å": 5.26, "neighbours": 2, "spins": "opposed", "J_meV": -0.03}, {"pair": "Cu–Cu", "distance_Å": 5.35, "neighbours": 2, "spins": "opposed", "J_meV": -0.15}, {"pair": "Cu–Cu", "distance_Å": 5.56, "neighbours": 2, "spins": "parallel", "J_meV": 0.11}, {"pair": "Cu–Cu", "distance_Å": 5.64, "neighbours": 2, "spins": "parallel", "J_meV": 0.08}, {"pair": "Cu–Cu", "distance_Å": 7.32, "neighbours": 2, "spins": "opposed", "J_meV": -0.03}, {"pair": "Cu–Cu", "distance_Å": 7.36, "neighbours": 2, "spins": "opposed", "J_meV": -0.01}, {"pair": "Cu–Cu", "distance_Å": 8.77, "neighbours": 2, "spins": "opposed", "J_meV": -0.05}, {"pair": "Cu–Cu", "distance_Å": 8.99, "neighbours": 2, "spins": "parallel", "J_meV": -0.01}]}, "ground_state": {"method": "r²SCAN+U", "program": "dft", "energy_above_hull_meV_per_atom": 39, "magnetic_order": "antiferromagnetic"}, "notes_on_the_results": {"notes": ["They are fitted to E = −Σ J e·e over pairs of unit vectors, so a positive J favours parallel spins. There are 16 couplings, out to 9.2 Å, which take in those of longer bonds. Of the couplings, 6 are too small to tell from none, and taken as none. The fit misses the energies by 0.00 meV per spin, where those energies span 1.1 meV per spin.", "All of one atom's couplings add up to: Cu +1.32 meV. In such a sum each counts as positive where it favours this order. In the model, parallel spins lie 0.49 meV per spin above this order, with the structure held.", "In the model this order is stable against every small turn, so no spiral, canting or other order lies lower."]}, "run_times": {"this_property": ["r²SCAN+U single point, 40 runs (spin-polarised): from 11 s (20 atoms, 48 k-points) to 48 s (40 atoms, 36 k-points) on 16 vCPUs (AMD EPYC), summing to 17 min.", "UppASD, classical Heisenberg Monte Carlo temperature scan with the model's ground state and spin waves (2 spins and 20 couplings per cell, supercells of some thousands of spins): 34 s on 16 vCPUs (AMD EPYC).", "Together these used 4.6 vCPU-hours."]}}